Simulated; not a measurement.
{"formula": "MgAg4Sn", "space_group": "Cmmm", "property": "relaxed structure and formation energy", "method": {"name": "r²SCAN", "program": "dft", "known_error": "On alloys and other crystals with few anions or none in our tests, it missed measured formation enthalpies by 0.05 eV per atom and volumes by 1.5% on average. Its competing phases and elements may have used any of our builds. Put on one zero, their energies agreed within 0.13 meV per atom in nine of ten, but about one magnetic run in fifty ended in another state."}, "notes": ["The values with spin–orbit coupling rest on a further run, with no atom moved. All the others leave it out.", "The hull is built from a list of measured and predicted phases of these elements, in the same method. Most of those were relaxed by a learned potential and then loosely by DFT, which in a few left the potential's cell as it was.", "In our tests the cohesive energies of 22 transition metals missed by 0.4 eV per atom on average, and a compound carries its elements' errors in proportion.", "The states at the Fermi level are averaged over about 0.1 eV.", "A label such as Ag1 counts that element's sites, in the structure's order.", "The formation energy is relative to hcp Mg, fcc Ag and grey Sn.", "r²SCAN puts grey tin, the reference for Sn, about 0.1 eV per atom too far below white tin, the metal (against the real difference in Mehl et al., arXiv:2010.07168). So a metal's formation energy can be about 0.1 eV too high for each Sn atom, as our fit to measured intermetallics also finds, with a wide scatter. That changes its energy above the hull only where elemental Sn is a competing phase."], "structure": {"cell": {"a": 4.412, "b": 11.56, "c": 4.374}, "sites": [["Mg", "2a", 0, 0, 0], ["Ag", "4i", 0, 0.3293, 0], ["Ag", "4j", 0, 0.1678, 0.5], ["Sn", "2c", 0.5, 0, 0.5]], "relaxed_in": "r²SCAN", "before_relaxation": {"source": "a calculated one from the Alexandria database", "space_group": "C2/m", "cell": {"a": 5.191, "b": 8.96, "c": 5.179, "beta": 107.93}, "sites": [["Mg", "2a", 0, 0, 0], ["Ag", "4g", 0, 0.3295, 0], ["Ag", "4h", 0, 0.1651, 0.5], ["Sn", "2d", 0, 0.5, 0.5]]}}, "values": {"formation_energy_eV_per_atom": -0.053, "energy_above_hull_meV_per_atom": 34, "cohesive_energy_eV_per_atom": 2.79, "band_gap_eV": 0.0, "states_at_fermi_level_per_eV_per_atom": 0.26, "unenhanced_sommerfeld_coefficient_mJ_per_K2_per_mol_of_atoms": 0.61, "density_g_per_cm3": 8.55, "volume_Å3_per_atom": 18.59, "magnetic_order": "none", "formation_energy_with_spin_orbit_eV_per_atom": -0.053, "band_gap_with_spin_orbit_eV": 0.0, "states_at_fermi_level_with_spin_orbit_per_eV_per_atom": 0.26, "dimensions_of_bonding": 3, "is_polar": false, "nearest_neighbours_Å": {"Ag–Ag": 2.87, "Mg–Ag": 2.92, "Ag–Sn": 2.94}, "neighbours": {"Mg": "8 Ag (4 at 2.92 and 4 at 2.96 Å) and 4 Sn at 3.11 Å [cuboctahedron]", "Ag1": "8 Ag (2 at 2.87, 2 at 2.88 and 4 at 3.11 Å), 2 Sn at 2.95 Å and 2 Mg at 2.96 Å [cuboctahedron]", "Ag2": "8 Ag (2 at 2.88, 2 at 2.91 and 4 at 3.11 Å), 2 Mg at 2.92 Å and 2 Sn at 2.94 Å [cuboctahedron]", "Sn": "8 Ag (4 at 2.94 and 4 at 2.95 Å) and 4 Mg at 3.11 Å [cuboctahedron]"}, "lowest_mixture_of_other_formulas": [{"formula": "Mg3Ag13", "space_group": "P4mm", "share_of_atoms": 0.667, "formation_energy_eV_per_atom": -0.098, "structure_is_by_analogy": true}, {"formula": "MgAg3", "space_group": "Cmcm", "share_of_atoms": 0.167, "formation_energy_eV_per_atom": -0.13, "structure_is_by_analogy": true}, {"formula": "Sn", "share_of_atoms": 0.167}], "energy_above_that_mixture_meV_per_atom": 34}, "notes_on_the_results": {"notes": ["DFT reaches this structure both by itself and after a learned potential has taken the relaxation's first steps. No distortion of lower symmetry was looked for, except any that an order of spins or orbitals brings, so the crystal may be unstable against one.", "The crystal's relaxation began in space group C2/m with 6 atoms in the primitive cell, and ended within 0.03 Å of the higher symmetry of space group Cmmm.", "Another structure of this formula, one from Alexandria in space group C2/m, lies 4 meV per atom below the crystal, which counts as a tie, and has nearly the same volume.", "No lower state came from starting with parallel or opposed spins."]}, "run_times": {"relaxation_and_ground_state": ["The learned potential PET-MAD, first guess at the structure, which DFT may not use (6 atoms): 10 s on 4 vCPUs (Intel Xeon).", "r²SCAN single point, 13 runs: from 8 s (6 atoms, 90 k-points, spin-polarised) to 35 s (12 atoms, 144 k-points, spin-polarised, light settings) on 4 vCPUs (Intel Xeon), summing to 3.8 min.", "r²SCAN single point, 2 runs (12 atoms, 144 k-points, spin-polarised, light settings): 10 s each on 16 vCPUs.", "r²SCAN relaxation, 6 runs (6 atoms): from 10 s (360 k-points, 6 steps) to 67 s (800 k-points, 20 steps) on 16 vCPUs (Intel Xeon), summing to 2.5 min.", "r²SCAN relaxation (6 atoms, 135 k-points, 5 steps): 12 s on 4 vCPUs (Intel Xeon).", "r²SCAN single point with band energies (6 atoms, 400 k-points, bands at 351 k-points): 10 s on 16 vCPUs (Intel Xeon).", "r²SCAN single point with density of states (6 atoms, 192 k-points, 1,536-point k-mesh for the density of states): 21 s on 4 vCPUs (Intel Xeon).", "r²SCAN+SOC single point with density of states (6 atoms, 192 k-points, 1,536-point k-mesh for the density of states): 15 s on 16 vCPUs (Intel Xeon).", "Together these used 70 vCPU-minutes."]}}